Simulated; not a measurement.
{"formula": "PbS", "space_group": "Fm-3m", "property": "a dopant's or impurity's charge states, levels and formation energy", "of": {"defect": "Ni on Pb's site"}, "series": ["Guests on Pb's site in PbS (Fm-3m)", "Ni on Pb's site in different crystals"], "results": {"r²SCAN+rVV10": {"method": {"name": "r²SCAN+rVV10 supercell at one k-point, searched from several starting structures in PBEsol, corrected for its size, and set against HSE06's band edges, with the energies of the states that are stable or nearly so from a larger supercell of 128 atoms at four k-points", "program": "VASP 6.6.1 for the supercells and the alignment of the band edges, and our DFT code for the host's permittivities, gap in HSE06 and competing phases, with our own scripts for the search, the relaxations and the size correction", "known_error": "As it's run here, against 45 measured levels of 3d metals on a site (19 in Si or Ge), this method was 0.21 eV off on average, or 17% of the gap (101% at worst), and mostly too high, where guessing mid-gap is 24% off. Any that it didn't find in the gap (8) count as at its edge. That missed our pass mark, since it often mistook the change from one guest to another. As it's run here, 30 levels of 3d metals were 0.19 eV from measured ones on average, or 22% of their mean depth, and mostly too high. Any that it didn't find in the gap (1) count as at its edge. For impurities of all sorts it missed our pass mark in Ge, since it lacked over a fifth of the levels and it often mistook the change from one guest to another: 29 levels were 24% of the gap off on average, and mostly too high. The tests of the method as it's run here weren't blind: the calculation, and our rules for which values count, were refined after results on those cases had been seen, though nothing was fitted to them. With earlier builds and no larger supercell, a blind test passed our mark on 28 levels of Ti to Cu, nearly all in tetrahedral semiconductors, whose depths were 0.18 eV from measured ones on average (21% of the mean depth), though both in gaps of over 3.5 eV were 0.8 eV too high. Formation energies were checked only for 8 interstitial 3d metals in Si, and were 0.43 eV (16%) from measured ones on average, and mostly too low.", "formation_energies": "They are VASP's, all lowered by 0.07 eV, which is our DFT code's difference from it on single points at a charge of 0, each with its own elements. That is because VASP's PAW files here are lighter."}, "values": {"host_band_gap_in_HSE06_eV": 0.8, "stable_charges": [0, -1], "transition_levels": [{"charges": "0/-1", "above_valence_band_eV": 0.53, "below_conduction_band_eV": 0.28}], "formation_energy_with_fermi_level_at_valence_band_top_eV": {"0": 1.25, "-1": 1.78, "-2": 2.64}, "formation_energy_with_fermi_level_in_mid_gap_eV": 1.25, "growth_for_these_energies": {"favours_the_defect": "most", "chemical_potentials_from_elements_at_0_K_eV": {"Ni": -0.65, "Pb": -0.94}, "in_equilibrium_with": ["solid NiS"]}, "unpaired_electrons": {"0": 2, "-1": 1}, "capture_of_a_carrier": {"charge_before": -1, "captures": "hole", "zero_phonon_line_eV": 0.53, "relaxation_energy_eV": null, "mean_phonon_energy_meV": null, "huang_rhys_factor": null, "classical_barrier_to_nonradiative_capture_eV": null, "emission_peak_if_radiative_eV": null, "emission_width_at_300_K_eV": null}}, "bader_charges": {"method": "Bader's partition of r²SCAN+rVV10's density in our DFT code, on VASP's structures and spins, in units of e. They are usually much smaller than formal charges.", "by_the_cell's_charge": {"0": {"guest": 0.88, "atom_that_it_replaces": 1.06, "nearest_neighbours": [{"element": "S", "count": 4, "mean_charge": -1.02, "in_the_perfect_crystal": -1.06}]}, "−1": {"guest": 0.49, "atom_that_it_replaces": 1.06, "nearest_neighbours": [{"element": "S", "count": 3, "mean_charge": -1.03, "in_the_perfect_crystal": -1.06}]}}}, "second_code": {"method": "Our DFT code repeated the stable states in r²SCAN+rVV10 as single points on VASP's structures and spins, with its own PAW files and its own energies of the elements. It then searched each for a lower electronic state, with the spin free and the atoms held. The structures, the band edges, any change in a larger supercell and any hydrogen-like estimate are taken from the first calculation, so those aren't checked.", "levels_above_valence_band": {"(0/−1)": {"VASP_eV": 0.53, "dft_eV": 0.57, "difference_as_percent_of_the_gap": 4.9}}, "formation_energy_from_the_elements_in_mid_gap": {"VASP_eV": 1.61, "dft_eV": 1.54, "difference_as_percent": -4.0}, "search_by_charge": {"0": "It found no state more than 0.05 eV lower.", "−1": "It found no state more than 0.05 eV lower."}}}, "HSE06": {"method": {"name": "HSE06 supercell at one k-point, with the atoms relaxed from where r²SCAN+rVV10 left them after a search in PBEsol, and corrected for its size, with r²SCAN+rVV10's changes of energy in a larger supercell of 128 atoms at four k-points", "program": "Our DFT code, after the semilocal runs in VASP 6.6.1, with our own scripts for the search, the relaxations and the size correction", "known_error": "As it's run here, against 45 measured levels of 3d metals on a site (19 in Si or Ge), this method was 0.18 eV off on average, or 16% of the gap (101% at worst), where guessing mid-gap is 24% off. Any that it didn't find in the gap (7) count as at its edge. That missed our pass mark, since it often mistook the change from one guest to another. As it's run here, 30 levels of 3d metals were 0.18 eV from measured ones on average, or 21% of their mean depth. Any that it didn't find in the gap (5) count as at its edge. For impurities of all sorts it missed our pass mark in Ge, since it lacked over a fifth of the levels and it often mistook the change from one guest to another: 30 levels were 24% of the gap off on average, and mostly too high. The tests of the method as it's run here weren't blind: the calculation, and our rules for which values count, were refined after results on those cases had been seen, though nothing was fitted to them."}, "values": {"host_band_gap_eV": 0.8, "stable_charges": [0, -1], "transition_levels": [{"charges": "0/-1", "above_valence_band_eV": 0.59, "below_conduction_band_eV": 0.21}], "capture_of_a_carrier": {"charge_before": -1, "captures": "hole", "zero_phonon_line_eV": 0.59, "relaxation_energy_eV": 0.65, "classical_barrier_to_nonradiative_capture_eV": 0.0, "emission_peak_if_radiative_eV": null, "emission_width_at_300_K_eV": null}}}, "DD-RSH-CAM": {"method": {"name": "DD-RSH-CAM supercell at one k-point, with the atoms relaxed from where r²SCAN+rVV10 left them after a search in PBEsol, and corrected for its size, with r²SCAN+rVV10's changes of energy in a larger supercell of 128 atoms at four k-points", "program": "Our DFT code, after the semilocal runs in VASP 6.6.1, with our own scripts for the search, the relaxations and the size correction", "known_error": "As it's run here, against 42 measured levels of 3d metals on a site (19 in Si or Ge), this method was 0.23 eV off on average, or 19% of the gap (89% at worst), where guessing mid-gap is 24% off. Any that it didn't find in the gap (7) count as at its edge. That missed our pass mark, since it often mistook the change from one guest to another. It gave no value for 3 more. As it's run here, 27 levels of 3d metals were 0.44 eV from measured ones on average, or 51% of their mean depth. We count that as a miss. Any that it didn't find in the gap (7) count as at its edge. It gave no value for 3 more, which may be the harder ones. For impurities of all sorts it missed our pass mark in Ge, since it lacked over a fifth of the levels and it often mistook the change from one guest to another: 30 levels were 23% of the gap off on average, and mostly too high. The tests of the method as it's run here weren't blind: the calculation, and our rules for which values count, were refined after results on those cases had been seen, though nothing was fitted to them."}, "values": {"host_band_gap_eV": 0.59, "stable_charges": [0], "transition_levels": []}}}, "formation_energy_from_the_elements_in_mid_gap": {"about": "The guest comes from its element at 0 K, and any atom that it replaces returns to its own, so no compound limits their chemical potentials. The Fermi level is in the middle of HSE06's gap, and each method has its own lowest charge there. The elements have r²SCAN's structures and magnetic orders in each method, but for weak moments and moves worth under 0.05 eV, and any change that r²SCAN found in a larger supercell is added in each. Unless it's noted otherwise, the r²SCAN and rev-vdW-DF2 values are VASP's, shifted by our DFT code's difference from it on single points in r²SCAN. The HSE06 value comes from the same code and supercells as its levels, with no dispersion forces. The rev-vdW-DF2 value comes from single points in VASP on r²SCAN's structures and spins, at each charge within 0.5 eV of the lowest in r²SCAN. HSE06's and rev-vdW-DF2's formation energies haven't been checked against measurements. The charge in mid-gap is 0 in r²SCAN+rVV10, 0 in HSE06, −1 in rev-vdW-DF2. HSE06's value rests on elemental Ni, and a hybrid is poorly suited to a magnetic metal.", "r²SCAN+rVV10": {"program": "VASP, shifted towards our DFT code", "charge": 0, "energy_eV": 1.54}, "HSE06": {"program": "our DFT code", "charge": 0, "energy_eV": 0.51, "by_charge_with_fermi_level_at_valence_band_top_eV": {"0": 0.51, "−1": 1.1}}, "rev-vdW-DF2": {"program": "VASP, shifted towards our DFT code", "charge": -1, "energy_eV": 1.74}, "agreement": {"on_the_sign": "they agree", "spread_eV": 1.23, "spread_as_percent_of_the_mean_size": 97}}, "explaining_quantities": {"about": "These are for the first supercell, and the charges that came out stable, except those whose energy is only an estimate. Each functional relaxes from the last one's structure, and stops once it's predicted to gain under 8 meV more (16 in r²SCAN, after its first step), so distances may be a few hundredths of an Å off its own minimum, or still the last one's. One k-point can split bonds that should be equal, by as much as 6% for a soft centre in a narrow gap, and so a splitting of that size doesn't show a real distortion. A guest's move off its site may be false too. Orbitals are Kohn–Sham ones at the supercell's one k-point, which misses the band edges, and count from that functional's own valence-band top with no correction for the cell's charge, so they aren't transition levels. The nearest atoms needn't all be bonded.", "host_band_edges_on_r²SCAN+rVV10's_structure_with_the_mean_potentials_aligned": {"r²SCAN+rVV10": {"valence_band_top_eV": 0.0, "conduction_band_bottom_eV": 0.6}, "HSE06": {"valence_band_top_eV": -0.15, "conduction_band_bottom_eV": 0.66}}, "host_static_permittivity_in_r²SCAN_principal_values": [217.1, 217.1, 217.1], "r²SCAN+rVV10": {"moments_and_shares": "within VASP's atomic spheres", "nearest_atoms_of_the_replaced_atom_Å": {"S": [2.97, 2.97, 2.97, 2.97, 2.97, 2.97]}, "by_charge": {"0": {"nearest_atoms_Å": {"S": [2.38, 2.39, 2.39, 2.39, 3.46, 3.46]}, "guest_off_its_site_Å": 0.47, "largest_move_of_a_host_atom_Å": 0.65, "the_cell's_moment_μB": 2, "moment_on_the_guest_μB": 1.46, "highest_filled_orbital": {"eV": -0.4, "percent_on_the_guest": 3}, "lowest_empty_orbital": {"eV": 0.55, "percent_on_the_guest": 84}}, "-1": {"nearest_atoms_Å": {"S": [2.21, 2.25, 2.25], "Pb": [3.1, 3.15, 3.25]}, "guest_off_its_site_Å": 1.38, "largest_move_of_a_host_atom_Å": 0.32, "the_cell's_moment_μB": 1, "moment_on_the_guest_μB": 0.84, "highest_filled_orbital": {"eV": -0.15, "percent_on_the_guest": 79}, "lowest_empty_orbital": {"eV": 0.85, "percent_on_the_guest": 64}}}}, "HSE06": {"moments_and_shares": "Hirshfeld's and Voronoi's, in our DFT code", "nearest_atoms_of_the_replaced_atom_Å": {"S": [2.97, 2.97, 2.97, 2.97, 2.97, 2.97]}, "by_charge": {"0": {"nearest_atoms_Å": {"S": [2.39, 2.4, 2.4, 2.4, 3.46, 3.46]}, "guest_off_its_site_Å": 0.47, "largest_move_of_a_host_atom_Å": 0.64, "the_cell's_moment_μB": 2, "moment_on_the_guest_μB": 1.63, "highest_filled_orbital": {"eV": -0.48, "percent_on_the_guest": 1}, "lowest_empty_orbital": {"eV": 1.17, "percent_on_the_guest": 12}}, "-1": {"nearest_atoms_Å": {"S": [2.26, 2.31, 2.31], "Pb": [3.15, 3.23, 3.25]}, "guest_off_its_site_Å": 1.31, "largest_move_of_a_host_atom_Å": 0.27, "the_cell's_moment_μB": 1, "moment_on_the_guest_μB": 0.93, "highest_filled_orbital": {"eV": -0.4, "percent_on_the_guest": 3}, "lowest_empty_orbital": {"eV": 1.19, "percent_on_the_guest": 1}}}}, "DD-RSH-CAM": {"moments_and_shares": "Hirshfeld's and Voronoi's, in our DFT code", "nearest_atoms_of_the_replaced_atom_Å": {"S": [2.97, 2.97, 2.97, 2.97, 2.97, 2.97]}, "by_charge": {"0": {"nearest_atoms_Å": {"S": [2.44, 2.44, 2.46, 2.46, 3.36, 3.36]}, "guest_off_its_site_Å": 0.41, "largest_move_of_a_host_atom_Å": 0.59, "the_cell's_moment_μB": 2, "moment_on_the_guest_μB": 1.84, "highest_filled_orbital": {"eV": -0.53, "percent_on_the_guest": 0}, "lowest_empty_orbital": {"eV": 1.03, "percent_on_the_guest": 1}}}}}, "structure": {"host": {"relaxed_in": "r²SCAN+rVV10", "relaxed_by": "our DFT code", "cell": {"a": 5.942}, "sites": [["Pb", "4a", 0, 0, 0], ["S", "4b", 0.5, 0.5, 0.5]], "starting_structure": "a measured one from the Crystallography Open Database"}, "defect_in_r²SCAN+rVV10": {"supercell_vectors_Å": [[8.913, 0.0, -8.913], [0.0, 8.913, -8.913], [8.913, 8.913, 0.0]], "the_16_nearest_atoms_from_the_guest_by_charge_Å": {"0": [["S", -0.31, 0.0, 2.36], ["S", -0.36, 2.33, -0.37], ["S", 2.37, 0.0, -0.3], ["S", -0.37, -2.33, -0.37], ["S", -3.44, 0.0, -0.35], ["S", -0.36, 0.0, -3.44], ["Pb", 2.7, 0.01, 2.71], ["Pb", -0.26, -2.93, 2.65], ["Pb", 2.67, -2.94, -0.28], ["Pb", -0.26, 2.96, 2.64], ["Pb", 2.66, 2.96, -0.27], ["Pb", -3.24, 0.01, 2.63], ["Pb", 2.66, 0.01, -3.25], ["Pb", -3.19, -2.88, -0.29], ["Pb", -0.28, -2.88, -3.19], ["Pb", -3.18, 2.9, -0.29]], "-1": [["S", -0.74, -0.74, -1.94], ["S", -0.67, 1.94, 0.93], ["S", 1.96, -0.65, 0.88], ["Pb", 2.21, -0.67, -2.07], ["Pb", -0.76, 2.25, -2.07], ["Pb", 2.18, 2.26, 0.84], ["S", 2.3, 2.32, -2.1], ["S", -3.87, -0.74, 0.92], ["S", -0.75, -3.88, 0.94], ["S", -0.75, -0.74, 4.01], ["Pb", 2.08, -3.65, 0.85], ["Pb", -0.8, -3.7, -2.05], ["Pb", -3.74, -0.72, -2.03], ["Pb", -3.73, 2.18, 0.86], ["Pb", 2.12, -0.71, 3.82], ["Pb", -0.77, 2.15, 3.8]]}}}, "notes": {"on all the methods": ["Charges from +2 to −2 were calculated, in a supercell of 54 atoms whose images lie 12.6 Å apart. There, at one mean-value k-point, away from Γ, VASP relaxed 70 defect structures with PBEsol, and then, with r²SCAN+rVV10, the best at each charge that the defect held. A relaxation stops, often at its first step in the second functional, once it is predicted to gain under 4 meV more in the first or 8 meV in the second (16 after its first step), and that gain is counted. One that runs out of steps may have up to 50 meV left. The size correction (after Kumagai and Oba) uses a static permittivity of over 200. Of the structures in PBEsol, 36 began from random distortions, at charges of 0, −1 and −2. Where PBEsol left other forms near the best there, the lowest few were relaxed in r²SCAN+rVV10 too. Last, five in PBEsol began from the best structure of a nearby charge. That stage found no clearly lower state that is counted. Since the first supercell's size can decide between close structures, six more of them, at charges of 0 and −2, were relaxed in r²SCAN+rVV10 in a larger one too. No clearly lower state came of that.", "An electron that might trap itself beside it wasn't sought.", "Only the nearest neighbours are listed, so longer bonds may be left out.", "Every value leaves out spin–orbit coupling, which in r²SCAN+rVV10 narrows the host's gap by 0.48 eV (82%).", "The host was relaxed with its symmetry kept. On a coarser k-mesh that both codes took, VASP's gap with the supercell's PAW files differs from our DFT code's in HSE06 by +0.011 eV (+1.4%), and in DD-RSH-CAM by +0.051 eV (+8.7%). The conduction-band bottom is set by our DFT code's gap, so depths below it from VASP's cells would change by as much against VASP's own.", "DD-RSH-CAM's share of exact exchange comes from the electronic permittivity in r²SCAN, and wasn't made self-consistent. Fitted to the screening in the random-phase approximation on r²SCAN's bands, its inverse range is 1.22 Å⁻¹.", "Spin–orbit coupling closes the host's gap in r²SCAN, or nearly does, and may invert its bands, so that gap's change may understate how far the edges move.", "The search can still miss a lower structure. In 91 settled defects of a random sample, twelve further random starting structures at each charge that they held lowered the least energy at some Fermi level by over 0.1 eV in 11, in r²SCAN's first supercell. The median of those falls was 0.4 eV (17% of the gap), and the largest 1.9 eV. Counting unstable charges too, 27 of 424 states fell by over 0.1 eV. This record's values include no such further random structures.", "To scale any error here, 0.1 eV is 12% of this crystal's gap in HSE06. The tests and other runs of ours that the methods' notes cite mostly used earlier builds of the programs."], "on r²SCAN+rVV10": ["Aligned by the mean electrostatic potential, HSE06's valence-band top lies 0.15 eV below r²SCAN+rVV10's, and its conduction-band bottom 0.06 eV above r²SCAN+rVV10's, whose gap is 0.60 eV with the supercell's settings. Unless it is said below, a deep level stays put while those edges move, so its depth changes by that edge's shift.", "With r²SCAN+rVV10, VASP also relaxed the states that are stable or nearly so in a larger supercell, of 128 atoms whose images lie 16.8 Å apart, and corrected them likewise. That changed their energies by +0.17 eV at 0, +0.18 eV at −1 and +0.23 eV at −2. In that cell they and the perfect crystal were last relaxed with four k-points in place of one, which by itself changed their energies by up to 0.04 eV. The results include those changes, while the structures and the relaxation that follows a capture are the first cell's. Any other charge takes the change of the nearest one that was repeated. Counting from the valence-band top, the first cell alone gave (0/−1) at 0.52 eV. A still larger cell might move the formation energy by up to as much again, either way.", "At a charge of 0, with two unpaired electrons and 82% of the atoms' spin on one Ni, it has 4 S at 2.39 Å, where Pb had 6 S at 2.97 Å (of which 2 S are now 3.46 Å away), and lies 0.5 Å off the site. At a charge of −1, with one unpaired electron and 87% of the atoms' spin on one Ni, it has 3 S at 2.21 to 2.25 Å, where Pb had 6 S at 2.97 Å (of which 3 S are now 4.05 to 4.15 Å away), and lies 1.4 Å off the site.", "At a charge of −1 the defect can capture a hole from the valence-band top, which frees 0.53 eV. The atoms then move, by 9.9 amu^½ Å in mass-weighted distance. Any error in HSE06's gap passes into these energies. The two charges' structures weren't found in matching places and orientations, and copies that are alike in the crystal can differ in energy in this supercell at its one k-point. So the final state was relaxed again from its copy nearest the initial structure, and ended 0.12 eV higher. The forces lead towards that copy, so the distance above is to it. With the atoms held, the captured hole's level lies near its band as the supercell's own run has that, which needn't be at the edge from which these energies count. So it may be mixed with that band's states, which would weaken the forces, and the relaxation energy, the phonons' energy, the Huang–Rhys factor, the barrier and any emission aren't settled. This isn't the light of a transition within Ni's own d or f shells, which wasn't calculated. In our tests of an earlier version of this method in GaN, emission peaks were 0.15 to 0.9 eV too low, or 4 to 26% of its gap. This capture's relaxation rests on one k-point in the first supercell, and has no usable check on more. ", "At a charge of +2 at least one starting structure didn't settle, or moved atoms too far out for this cell, and is left out. Where Ni has a partly filled d or f shell, its levels are less sure, since r²SCAN misplaces such a shell.", "With the Fermi level at the valence-band top, the formation energy is 2.37 eV at a charge of +2. By these runs that charge is never stable, and in a larger cell the defect may not keep it.", "The chemical potentials rest on energies at 0 K in r²SCAN+rVV10, by our DFT code, of the elements, the host and any competing phases, each relaxed within its symmetry and searched for lower magnetic states in small cells. Those phases were picked from lists of known and predicted crystals by earlier calculations and learned potentials' estimates, so one may have been missed. Unmeasured cells that seem to be only the host with a little of the guest weren't counted.", "The formation energy depends only on the difference between the two chemical potentials, and other pairs may give the same."], "on HSE06": ["Our DFT code then relaxed the perfect cell and four of the defect's structures in HSE06, on the same lattice but without dispersion forces. The perfect cell's atoms hardly moved. The valence-band top is the perfect cell's highest level, moved by HSE06's step from its k-point to the true top, and the gap of 0.8 eV is HSE06's by our DFT code.", "At each structure's end our DFT code searched for a lower electronic state, with the net spin free. The atoms were held in that search, so it can miss a state that is lower only once they have moved. For the states that count it found none more than 0.03 eV lower.", "With r²SCAN+rVV10, VASP also relaxed the states that are stable or nearly so in a larger supercell, of 128 atoms whose images lie 16.8 Å apart, and corrected them likewise. That changed their energies by +0.17 eV at 0, +0.18 eV at −1 and +0.23 eV at −2. In that cell they and the perfect crystal were last relaxed with four k-points in place of one, which by itself changed their energies by up to 0.04 eV. HSE06 wasn't run in that cell, and its energies at those charges are given the same changes. Any other charge takes the change of the nearest one that was repeated.", "As the Fermi level rises through the gap, the defect's charge goes from 0 to −1. (0/−1) lies 0.59 eV above the valence-band top and 0.21 eV below the conduction-band bottom. No positive state was found to be stable in the gap.", "Counting from the valence-band top, the study from r²SCAN+rVV10's energies, in the same gap, has (0/−1) at 0.53 eV.", "At a charge of 0, with two unpaired electrons and 82% of the atoms' spin on one Ni, it has 4 S at 2.40 Å, where Pb had 6 S at 2.97 Å (of which 2 S are now 3.46 Å away), and lies 0.5 Å off the site. At a charge of −1, with one unpaired electron and 90% of the atoms' spin on one Ni, it has 3 S at 2.26 to 2.31 Å, where Pb had 6 S at 2.97 Å (of which 3 S are now 4.01 to 4.07 Å away), and lies 1.3 Å off the site.", "The defect's own relaxation in HSE06 gained 0.03 eV at +2, 0.02 eV at 0, 0.06 eV at −1 and 0.05 eV at −2.", "At a charge of −1 the defect can capture a hole from the valence-band top, which frees 0.59 eV. The atoms then move, by 9.6 amu^½ Å in mass-weighted distance, and give 0.65 eV to phonons, which is more than that, so it gives off no light. Of that relaxation, 0.14 eV is the correction for the cell's size, mostly for the ions' polarisation beyond it. The motion and its forces are only those within the cell. By the forces that set off that motion, the phonons' mean energy is 18 meV, and so the Huang–Rhys factor is 37. The two states' parabolas cross 0.00 eV up, which is the classical barrier to capture without light. Any error in HSE06's gap passes into these energies. The two charges' structures weren't found in matching places and orientations, and copies that are alike in the crystal can differ in energy in this supercell at its one k-point. So the final state was relaxed again from its copy nearest the initial structure, and ended 0.13 eV higher. The forces lead towards that copy, so the relaxation and distance above are to it. Stiff modes rule the phonons' mean energy, so the Huang–Rhys factor is a lower bound. This isn't the light of a transition within Ni's own d or f shells, which wasn't calculated. This hybrid's light, as it's calculated here, wasn't checked against measurement. This capture's relaxation rests on one k-point in the first supercell, and has no usable check on more. ", "At a charge of +2 at least one starting structure didn't settle, or moved atoms too far out for this cell, and is left out. Where Ni has a partly filled d or f shell, its levels are less sure, since its starting structures and spins come from semilocal functionals, and a hybrid too can misplace such a shell."], "on DD-RSH-CAM": ["Our DFT code then relaxed the perfect cell and four of the defect's structures in DD-RSH-CAM, on the same lattice but without dispersion forces. The perfect cell's atoms hardly moved. The valence-band top is the perfect cell's highest level, moved by DD-RSH-CAM's step from its k-point to the true top, and the gap of 0.6 eV is DD-RSH-CAM's by our DFT code. DD-RSH-CAM's share of exact exchange falls from 100% at short range to 7% at long range, which is the inverse of the crystal's electronic permittivity, and is half way between at 0.4 Å.", "At each structure's end our DFT code searched for a lower electronic state, with the net spin free. The atoms were held in that search, so it can miss a state that is lower only once they have moved. At a charge of −1 it found a state 0.04 eV lower, with a net moment of 1.0 μB, which isn't counted, since a carrier is in a band or a wide orbital there, which gains too much by exchange with itself in so small a cell. At a charge of −2 it found a state 1.51 eV lower, with a net moment of 0.0 μB, which isn't counted, since a carrier is in a band or a wide orbital there, which gains too much by exchange with itself in so small a cell.", "With r²SCAN+rVV10, VASP also relaxed the states that are stable or nearly so in a larger supercell, of 128 atoms whose images lie 16.8 Å apart, and corrected them likewise. That changed their energies by +0.17 eV at 0, +0.18 eV at −1 and +0.23 eV at −2. In that cell they and the perfect crystal were last relaxed with four k-points in place of one, which by itself changed their energies by up to 0.04 eV. DD-RSH-CAM wasn't run in that cell, and its energies at those charges are given the same changes. Any other charge takes the change of the nearest one that was repeated.", "The defect is neutral at every Fermi level, with no level found in the gap. No positive state was found to be stable in the gap. No negative state was found to be stable in the gap.", "Counting from the valence-band top, the study from r²SCAN+rVV10's energies, in HSE06's gap of 0.8 eV, has (0/−1) at 0.53 eV. That puts (0/−1) 0.28 eV below HSE06's conduction-band bottom.", "At a charge of 0, with two unpaired electrons and 92% of the atoms' spin on one Ni, it has 4 S at 2.45 Å, where Pb had 6 S at 2.97 Å (of which 2 S are now 3.36 Å away), and lies 0.4 Å off the site.", "The defect's own relaxation in DD-RSH-CAM gained 0.08 eV at +2, 0.07 eV at 0, 0.18 eV at −1 and 0.05 eV at −2.", "At a charge of +2 at least one starting structure didn't settle, or moved atoms too far out for this cell, and is left out. Where Ni has a partly filled d or f shell, its levels are less sure, since its starting structures and spins come from semilocal functionals, and a hybrid too can misplace such a shell."]}, "run_times": ["HSE06 single point, with a search for lower states, in our DFT code, 2 runs (54 atoms): 403 to 503 s each on 8 vCPUs (AMD EPYC, Intel Xeon).", "HSE06 relaxation, with a search for lower states, in our DFT code, 6 runs (54 atoms): 96 to 1,852 s each on 8 vCPUs (AMD EPYC, Intel Xeon).", "HSE06 band edges of the host in our DFT code (2 atoms): 17 s on 16 vCPUs (AMD EPYC).", "DD-RSH-CAM single point, with a search for lower states, in our DFT code (54 atoms): 337 s on 8 vCPUs (Intel Xeon).", "DD-RSH-CAM relaxation, with a search for lower states, in our DFT code, 5 runs (54 atoms): 187 to 15,323 s each on 8 vCPUs (AMD EPYC, Intel Xeon).", "DD-RSH-CAM band edges of the host in our DFT code (2 atoms): 12 s on 16 vCPUs (Intel Xeon).", "HSE06 single point of a reference in our DFT code, 2 runs (1 atoms): 21 to 94 s each on 8 vCPUs (AMD EPYC).", "r²SCAN+rVV10 single point, with a search for lower states, in our DFT code, 3 runs (54 atoms): 44 to 106 s each on 8 vCPUs (AMD EPYC).", "r²SCAN+rVV10 single point of a reference in our DFT code, 2 runs (1 atoms): 5 to 14 s each on 8 vCPUs (AMD EPYC, Intel Xeon)."]}